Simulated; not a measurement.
{"formula": "BaCa2P2", "space_group": "P-3m1", "property": "phonon spectrum", "method": {"name": "harmonic phonons by finite displacements in r²SCAN+rVV10", "program": "The DFT code for the forces and phonopy 4.13 for the interpolation, with our own scripts for the force constants and sums", "known_error": "In our tests of r²SCAN on insulators without moments, the highest optical frequency at Γ, without any longitudinal shift, was typically 1.3% from the measured one (91 crystals) and the entropy at 298 K 1.2% (62), with nine in ten within about 6 and 4%, but one soft polar mode was 30% too low."}, "notes": ["The force constants are from frozen waves at 8 distinct wavevectors, on a superlattice that is at least 15 Å across.", "The LO–TO splitting is from Born charges and ε∞ found by perturbation theory with r²SCAN.", "The optical frequencies at Γ are without the shift of the longitudinal modes.", "The sums over the modes are given whether or not the crystal survives to each temperature, and leave out anharmonicity and thermal expansion.", "An instability between the calculated wavevectors could be missed, as could a weak one to a uniform strain.", "The Debye temperature is that of a Debye spectrum with the same mean frequency, and can lie far from the usual one, which rests on the sound waves.", "The dispersion's lines are in the reciprocal axes of the conventional cell, and run from Γ up to the wave that doubles the primitive cell. A point with * is interpolated, which is least sure for the lowest branches, and can make a real mode imaginary. At ζ = 0 the longitudinal modes have their shift for that direction.", "The remaining notes are on the crystal's structure and ground state.", "The gap in r²SCAN+rVV10 is typically 20 to 30% too narrow, by our tests."], "structure": {"cell": {"a": 4.752, "c": 7.807}, "sites": [["Ba", "1a", 0, 0, 0], ["Ca", "2d", "1/3", "2/3", 0.3622], ["P", "2d", "1/3", "2/3", 0.7418]], "relaxed_in": "r²SCAN+rVV10", "starting_structure": "a calculated one, made by putting other elements into a structure from the Materials Project or the Crystallography Open Database and relaxing it with the learned potential PET-OMat"}, "values": {"has_imaginary_modes": false, "highest_frequency_cm-1": 324, "optical_frequencies_at_gamma_cm-1": [87, 87, 132, 132, 135, 193, 212, 235, 250, 250, 253, 253], "highest_longitudinal_frequency_at_gamma_cm-1": 324, "frequencies_at_zone_boundary_cm-1": {"A": [53, 53, 77, 77, 88, 97, 128, 128, 198, 241, 248, 248, 254, 254, 292], "L": [67, 72, 77, 88, 126, 152, 156, 167, 180, 227, 241, 245, 248, 256, 263], "M": [69, 74, 84, 90, 137, 153, 167, 173, 177, 210, 235, 242, 248, 262, 265]}, "dispersion_cm-1": {"(ζ, 0, 0)": {"ζ = 0": [0, 0, 0, 87, 100, 132, 132, 135, 193, 212, 235, 250, 253, 253, 324], "ζ = 1/8*": [26, 33, 49, 87, 104, 128, 135, 144, 192, 211, 231, 249, 252, 255, 320], "ζ = 1/4": [48, 60, 77, 89, 118, 128, 143, 162, 188, 215, 221, 245, 251, 256, 308], "ζ = 3/8*": [63, 73, 83, 91, 127, 150, 155, 173, 181, 209, 235, 243, 248, 249, 289], "ζ = 1/2": [69, 74, 84, 90, 137, 153, 167, 173, 177, 210, 235, 242, 248, 262, 265]}, "(ζ, ζ, 0)": {"ζ = 0": [0, 0, 0, 87, 100, 132, 132, 135, 193, 212, 235, 250, 253, 253, 324], "ζ = 1/6*": [53, 68, 80, 92, 123, 130, 153, 164, 187, 216, 218, 245, 251, 254, 302], "ζ = 1/4": [66, 74, 81, 109, 133, 157, 169, 172, 181, 209, 234, 239, 244, 252, 278], "ζ = 1/3*": [68, 77, 77, 119, 151, 151, 168, 168, 193, 221, 221, 242, 253, 253, 257], "ζ = 1/2": [69, 74, 84, 90, 137, 153, 167, 173, 177, 210, 235, 242, 248, 262, 265]}, "(0, 0, ζ)": {"ζ = 0": [0, 0, 0, 87, 87, 132, 132, 150, 193, 235, 250, 250, 253, 253, 292], "ζ = 1/8*": [18, 18, 23, 86, 86, 131, 131, 145, 194, 236, 250, 250, 253, 253, 292], "ζ = 1/4*": [34, 34, 47, 84, 84, 130, 130, 132, 196, 238, 249, 249, 253, 253, 292], "ζ = 3/8*": [47, 47, 70, 80, 80, 114, 128, 128, 198, 240, 249, 249, 254, 254, 292], "ζ = 1/2": [53, 53, 77, 77, 88, 97, 128, 128, 198, 241, 248, 248, 254, 254, 292]}}, "density_of_states": {"bin_width_cm-1": 20, "percent_of_modes": [0, 1, 3, 14, 6, 5, 7, 8, 11, 4, 6, 6, 19, 5, 3, 1, 0]}, "mean_frequency_cm-1": 170, "mean_frequency_by_element_cm-1": {"Ba": 79, "Ca": 180, "P": 206}, "debye_temperature_of_the_mean_frequency_K": 326, "widest_gap_cm-1": 8, "branch_groups": [{"branches": 9, "range_cm-1": [0, 198], "kinetic_energy_percent": {"Ca": 42, "Ba": 33, "P": 25}}, {"branches": 6, "range_cm-1": [206, 324], "kinetic_energy_percent": {"P": 62, "Ca": 38}}], "zero_point_energy_meV_per_atom": 31.6, "vibrational_free_energy_meV_per_atom": {"50 K": 31, "100 K": 27, "200 K": 8, "298 K": -22, "600 K": -156, "1000 K": -394}, "vibrational_entropy_J_per_K_mol_atoms": {"50 K": 3.7, "100 K": 11.5, "200 K": 24.6, "298 K": 33.7, "600 K": 50.5, "1000 K": 63.1}, "isochoric_heat_capacity_J_per_K_mol_atoms": {"50 K": 7.2, "100 K": 15.5, "200 K": 21.7, "298 K": 23.4, "600 K": 24.5, "1000 K": 24.8}, "isochoric_specific_heat_at_298_K_J_per_g_K": 0.418, "mean_on_site_force_constant_N_per_m": {"Ba": 57, "Ca": 85, "P": 84}, "rms_displacement_along_one_axis_at_298_K_Å": {"Ba": 0.107, "Ca": 0.104, "P": 0.101}, "rms_displacement_along_one_axis_at_0_K_Å": {"Ba": 0.042, "Ca": 0.053, "P": 0.055}, "rms_displacement_by_axis_at_298_K_Å": {"Ba": {"c": 0.104, "perpendicular to c": 0.109}, "Ca": {"c": 0.105, "perpendicular to c": 0.103}, "P": {"c": 0.104, "perpendicular to c": 0.1}}}, "ground_state": {"method": "r²SCAN+rVV10", "program": "dft", "energy_above_hull_meV_per_atom": 0, "magnetic_order": "none"}, "notes_on_the_results": {"notes": ["The zone's boundary is listed only where a wave doubles the cell. The softest mode there has 92% of its kinetic energy on Ba, and moves the atoms mostly perpendicular to c. Ba moves furthest."]}, "run_times": {"this_property": ["r²SCAN+rVV10 single point, 7 runs (5 atoms, 192 k-points): 11 to 21 s each on 4 vCPUs (AMD EPYC), summing to 2.1 min.", "r²SCAN+rVV10 single point, 34 runs: from 9 s (10 atoms, 96 k-points) to 28 s (20 atoms, 48 k-points) on 16 vCPUs (AMD EPYC), summing to 9.8 min.", "r²SCAN DFPT permittivity and Born charges with their ground state (5 atoms, 144 k-points, further k-points of its own for the field's response): 25 s on 4 vCPUs (AMD EPYC).", "phonopy, phonon spectrum and thermal properties from given force constants (5 atoms): 2 s on 4 vCPUs (AMD EPYC).", "phonopy, phonon density of states from given force constants (5 atoms): 2 s on 4 vCPUs (AMD EPYC).", "phonopy, phonon dispersion from given force constants (5 atoms): 2 s on 4 vCPUs (AMD EPYC).", "Together these used 2.8 vCPU-hours."]}}